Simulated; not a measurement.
{"formula": "KBaNbS4", "space_group": "Pnma", "property": "orbital make-up of the electronic states", "method": {"name": "r²SCAN+rVV10, with Löwdin's projections of the states", "program": "our DFT code", "known_error": "In our tests on 61 crystals, our DFT code and VASP agreed within 0.05 eV on a centre and 1 point on a share nine times in ten, but another choice of orbitals often changes a share by 10 to 60% of itself, and typically moves a centre by 0.1 eV, or by 0.3 for an early metal's d and 0.7 for a metal's p."}, "notes": ["Our DFT code projects the states on free atoms' orbitals, made orthogonal by Löwdin's method, and our own script averages over energy, so counts and shares are approximate.", "A shell's centre is the mean energy of the middle 80% of its filled states, over all its element's atoms, and its marks are the means around their 10% and 90% points. Its count includes its share of the bonds, so a formally empty shell has one too.", "Energies are from the valence-band top, and states are counted down to −17 eV. A shell may have gaps between its marks, so its centre is a mean and needn't be a level. Weight in a distant band can pull a mark far out, and the centre too.", "The shares of the highest filled and the lowest empty state are means over any states that are degenerate with them. Those within 0.3 eV can differ, since a flatter band nearby can outweigh that state.", "The rest of the states lies in shells that aren't named, such as most elements' outer s, or in no orbital, as between the atoms. Most metals' empty p shells aren't projected on, so their neighbours' counts and shares take in part of that weight.", "The empty d shell of Ba is projected on for the shares, and not for the counts.", "The d shell of Ba is wide enough to take in part of the neighbours' states, so its weight in the filled states can be too high.", "These states are calculated without spin–orbit coupling, which would split Ba 5p.", "The remaining notes are on the crystal's structure and ground state.", "The gap in r²SCAN+rVV10 is typically 20 to 30% too narrow, by our tests."], "structure": {"cell": {"a": 9.184, "b": 6.949, "c": 12.521}, "sites": [["K", "4c", 0.136, 0.25, 0.0823], ["Ba", "4c", 0.4749, 0.25, 0.8253], ["Nb", "4c", 0.2326, 0.25, 0.4239], ["S", "4c", 0.305, 0.25, 0.5976], ["S", "4c", 0.4849, 0.25, 0.0875], ["S", "8d", 0.1732, 0.0109, 0.8426]], "relaxed_in": "r²SCAN+rVV10", "starting_structure": "a calculated one from the Materials Project"}, "values": {"filled_shells": {"K 3p": {"electrons_per_atom": 6.0, "centre_eV": -13.09, "lower_mark_eV": -13.2, "upper_mark_eV": -12.9}, "Ba 5p": {"electrons_per_atom": 6.0, "centre_eV": -12.03, "lower_mark_eV": -12.7, "upper_mark_eV": -11.0}, "Nb 4d": {"electrons_per_atom": 3.9, "centre_eV": null, "lower_mark_eV": null, "upper_mark_eV": -1.8}, "S 3p": {"electrons_per_atom": 4.8, "centre_eV": -1.8, "lower_mark_eV": -3.0, "upper_mark_eV": -0.5}}, "shares_within_0.3_eV_of_the_valence_band_top_percent": {"S 3p": 96, "Nb 4d": 1, "Ba 5d": 1, "the rest": 2}, "shares_within_0.3_eV_of_the_conduction_band_bottom_percent": {"Nb 4d": 57, "S 3p": 26, "Ba 5d": 7, "the rest": 10}, "shares_of_the_highest_filled_state_percent": {"S 3p": 98, "Nb 4d": 1, "the rest": 1}, "shares_of_the_lowest_empty_state_percent": {"Nb 4d": 63, "S 3p": 21, "Ba 5d": 3, "the rest": 13}}, "ground_state": {"method": "r²SCAN+rVV10", "program": "our DFT code", "energy_above_hull_meV_per_atom": 0, "magnetic_order": "none"}, "notes_on_the_results": {"notes": ["Part of Nb 4d lies far down, among the s bands, which pull its lower mark down to −8.2 eV, and can pull its centre too, which comes out at −2.77 eV, so neither is given as a value.", "The highest energy at which K 3p holds most of the states is −12.99 eV, and the next band begins 0.15 eV above that. The highest energy at which Ba 5p holds most of the states is −11.99 eV, with no empty range between that and the next filled states."]}, "run_times": {"this_property": ["Our DFT code, r²SCAN+rVV10 single point with density of states, 2 runs (28 atoms, 36 k-points, 240-point k-mesh for the density of states): 58 to 85 s each on 16 vCPUs (AMD EPYC).", "Of these, the runs added for the analysis of the shells (methods run: r²SCAN+rVV10) used 23 vCPU-minutes.", "Of these, the runs added for the analysis of the band edges (methods run: r²SCAN+rVV10) used 15 vCPU-minutes.", "A calculation may also rest on runs that weren't added for it."]}}